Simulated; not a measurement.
{"formula": "Ni2TiGa", "space_group": "Fm-3m", "property": "shifts of the vibrations at Γ with pressure", "method": {"name": "harmonic modes at Γ, from force constants by perturbation theory in r²SCAN, in cells with 2% less and more volume, with the shape and atoms relaxed", "program": "The DFT code, with our own scripts for the modes and their slopes", "known_error": "In our only test on a metal, Sb, the slope was nearly twice the measured one, while in 14 insulators without moments, half of 62 measured slopes, all under 10 cm⁻¹ per GPa, were met within 0.4."}, "notes": ["A Grüneisen parameter is −d ln ν/d ln V, and a slope is that times the frequency over the bulk modulus, both at zero pressure and 0 K.", "In our tests, two codes' Grüneisen parameters differed by up to 0.15 for lines above 170 cm⁻¹, and mostly by up to 0.4 for those from 90 to 150, and none under 90 was compared. For a line near 90 cm⁻¹ that pressure softens fast, they were −5.9 and −4.4.", "In our tests on 20 non-magnetic metals in r²SCAN, 1.5 times the k-points along each axis changed the highest line's Grüneisen parameter by 3% or less in 18, and by 10 and 14% in the other two.", "The k-points can move a metal's low modes far: in our tests a denser mesh raised one by half in one metal, and made a large imaginary one real in another."], "caution": "Some of these results are doubtful; see the notes after them.", "structure": {"cell": {"a": 5.833}, "sites": [["Ni", "8c", 0.25, 0.25, 0.25], ["Ti", "4a", 0, 0, 0], ["Ga", "4b", 0.5, 0.5, 0.5]], "relaxed_in": "r²SCAN", "starting_structure": "a measured one from the Crystallography Open Database"}, "values": {"highest_mode_slope_cm-1_per_GPa": 2.7, "highest_mode_gruneisen_parameter": 1.9, "least_gruneisen_parameter_of_modes_from_50_cm-1": 1.9, "modes": [{"frequency_cm-1": 106, "symmetry": "T2g", "allowed_in": "Raman", "gruneisen_parameter": 4.7, "slope_cm-1_per_GPa": 2.7, "kinetic_energy_and_motion": "Ni 100%"}, {"frequency_cm-1": 214, "symmetry": "T1u", "allowed_in": "infrared", "gruneisen_parameter": 2.09, "slope_cm-1_per_GPa": 2.4, "kinetic_energy_and_motion": "Ga 66%, Ni 34%"}, {"frequency_cm-1": 259, "symmetry": "T1u", "allowed_in": "infrared", "gruneisen_parameter": 1.9, "slope_cm-1_per_GPa": 2.7, "kinetic_energy_and_motion": "Ti 79%, Ni 16%"}], "bulk_modulus_GPa": 185}, "ground_state": {"method": "r²SCAN", "program": "dft", "energy_above_hull_meV_per_atom": 0, "magnetic_order": "none"}, "notes_on_the_results": {"notes": ["If it's really a metal, free electrons largely hide the infrared lines.", "A separate calculation of its harmonic spectrum, by frozen waves, found no imaginary mode at its own wavevectors."]}, "run_times": {"this_property": ["r²SCAN relaxation in a fixed cell, 3 runs (4 atoms, 16×16×16 k-mesh, 1 step): 9 to 11 s each on 4 vCPUs (AMD EPYC), summing to 30 s.", "r²SCAN DFPT Γ-point phonons with their ground state, 3 runs (4 atoms, 16×16×16 k-mesh): 2.2 to 2.5 min each on 16 vCPUs (AMD EPYC), summing to 7.1 min.", "Together these used 1.9 vCPU-hours."]}}